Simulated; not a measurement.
{"formula": "K4V2S7", "space_group": "C2/m", "property": "band gap", "method": {"name": "HSE06, without phonons or spin–orbit coupling, but for the values that name the coupling", "program": "dft", "known_error": "We have no test on such crystals, and in our tests on other compounds of early transition metals HSE06 was usually wider than the measured gap, mostly an edge of absorption, by 0.4 to 1.0 eV."}, "notes": ["Coordinates of k are in the reciprocal axes of the conventional cell."], "structure": {"cell": {"a": 12.319, "b": 7.084, "c": 8.688, "beta": 105.48}, "sites": [["K", "2a", 0, 0, 0], ["K", "2c", 0, 0, 0.5], ["K", "4i", 0.3356, 0, 0.268], ["V", "4i", 0.3534, 0, 0.7879], ["S", "2b", 0, 0.5, 0], ["S", "4i", 0.1973, 0, 0.8492], ["S", "8j", 0.1303, 0.2572, 0.3429]], "relaxed_in": "r²SCAN+rVV10", "starting_structure": "a calculated one from the Open Quantum Materials Database"}, "values": {"band_gap_eV": 1.82, "gap_type": "indirect, but nearly direct", "valence_top_at": "Γ", "conduction_bottom_at": "zone-boundary point k = (1, 0, −0.5)", "least_direct_gap_eV": 1.84, "least_direct_gap_at": "Γ", "band_gap_with_spin_orbit_eV": 1.82}, "ground_state": {"method": "r²SCAN+rVV10", "program": "dft", "energy_above_hull_meV_per_atom": 73, "band_gap_eV": 1.22, "magnetic_order": "none"}, "notes_on_the_results": {"notes": ["Spin–orbit coupling doesn't change the gap in r²SCAN on this structure, and so is taken not to change HSE06's."]}, "run_times": {"this_property": ["HSE06 single point with band energies (13 atoms, 48 k-points, bands at 4 k-points): 25 s on 16 vCPUs (Intel Xeon).", "r²SCAN single point (13 atoms, 30 k-points): 11 s on 4 vCPUs (Intel Xeon).", "r²SCAN single point (13 atoms, 120 k-points): 4 s on 16 vCPUs (AMD EPYC).", "r²SCAN single point with band energies (13 atoms, 30 k-points, bands at 61 k-points): 11 s on 16 vCPUs (Intel Xeon).", "r²SCAN single point with band energies (13 atoms, 30 k-points, bands at 10 k-points): 13 s on 4 vCPUs (Intel Xeon).", "r²SCAN+SOC single point with band energies (13 atoms, 30 k-points, with a search for the band edges over many further k-points): 12 s on 16 vCPUs (Intel Xeon).", "Together these used 15 vCPU-minutes.", "Of these, the runs added for a study of the band edges with spin–orbit coupling (methods run: r²SCAN, r²SCAN+SOC) used 8.8 vCPU-minutes.", "A calculation may also rest on runs that weren't added for it."]}}